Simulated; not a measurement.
{"formula": "VSe2", "space_group": "Fmm2", "property": "refractive index and optical absorption", "method": {"name": "r²SCAN+rVV10 by independent particles, moved to HSE06's gap, without excitons, local fields, phonons or spin–orbit coupling", "program": "dft", "known_error": "We have no test on magnets, and in our tests on 54 other crystals with direct gaps over 1.2 eV, it missed the refractive index measured below the gap by 3% on average."}, "notes": ["In a magnet one shift for all transitions is crude, and those within an ion's own shell, which colour many such crystals, are missing. Local fields would lower the index and the absorption most for light polarised perpendicular to its layers. In our tests on four layered semiconductors, that index less the one within the layers was 0.2 to 0.6 too high, so a large birefringence may be half the real one, and a small one many times too small or of the wrong sign.", "HSE06 can open a false gap in a magnetic chalcogenide, pnictide or intermetallic compound of V, Cr, Fe, Co or Ni that is really a metal, or make a real gap far too wide: in one of our tests three times the measured one.", "The onsets share the error of HSE06's gap. In our tests on 44 magnetic insulators of 3d metals, HSE06 missed the measured gap, mostly an edge of absorption, by 0.7 eV on average, and was usually too wide.", "The remaining notes are on the crystal's structure and ground state.", "Without a U, the gap in r²SCAN+rVV10 of a compound with moments on an open d shell can be several times too narrow.", "r²SCAN+rVV10 can choose the wrong magnetic order, or give one to a crystal that really has none."], "structure": {"cell": {"a": 3.343, "b": 12.962, "c": 5.76}, "sites": [["V", "4a", 0, 0, 0], ["Se", "8c", 0, 0.122, 0.3338]], "relaxed_in": "r²SCAN+rVV10", "starting_structure": "a calculated one from the Alexandria database"}, "values": {"refractive_index_at_long_wavelengths": 3.85, "electronic_permittivity": 14.8, "refractive_index_at_589_nm": 3.74, "refractive_index_at_589_nm_by_polarisation": {"along a": 3.87, "along b": 3.44, "along c": 3.94}, "birefringence_at_long_wavelengths": 0.818, "birefringence_at_589_nm": 0.504, "abbe_number": null, "onset_of_direct_absorption_at_1_per_μm_eV": 0.89, "onset_above_band_gap_eV": 0.2, "onset_of_direct_absorption_at_10_per_μm_eV": 1.45, "direct_absorption_at_589_nm_per_μm": 35, "efficiency_of_an_ideal_solar_cell_0.5_μm_thick_by_direct_absorption_percent": 19.9}, "ground_state": {"method": "r²SCAN+rVV10", "program": "dft", "energy_above_hull_meV_per_atom": 10, "magnetic_order": "antiferromagnetic"}, "notes_on_the_results": {"notes": ["Every transition is moved up by 0.25 eV, which makes the least direct gap 0.89 eV, as in HSE06. The band gap in HSE06 is 0.70 eV, and without phonons nothing is absorbed between the two.", "The transition across r²SCAN+rVV10's least direct gap is weak: its Kane energy 2|p|²/m is 0.60 eV, as a mean over polarisations (0.88 along a, 0.00 along b and 0.93 along c). No transition at that point up to 3.0 eV higher has a mean Kane energy of 1 eV.", "Some polarisation reaches 1 per μm at 0.89 eV, and at 1.39 eV all of them do, a spread of 0.50 eV. By axis, it is first reached at 0.89 eV along a, 1.39 eV along b and 0.89 eV along c.", "Up to 8 eV, the mean ε₂, smoothed by 0.1 eV, has peaks of 13 at 1.7 eV and 18 at 3.8 eV.", "Light of 589 nm lies above the direct gap, so the index there is the real part of a complex one, which we haven't tested and which can change fast with the wavelength. The mean index doesn't rise from 656 nm to 486, where it is 3.83 and 3.21, so it has no Abbe number.", "Sunlight (AM1.5G) offers 60.8 mA/cm² above the band gap of 0.70 eV, of which a film 500 nm thick on a mirror, with no reflection at its front, absorbs 52.0 by direct transitions. With only the radiative loss of a perfect absorber with that gap, a film's efficiency would be 19.9%."]}, "run_times": {"this_property": ["HSE06 single point with band energies, 3 runs (6 atoms, 60 k-points, spin-polarised): from 19 s to 30 s (both of those: bands at 7 k-points) on 16 vCPUs (AMD EPYC), summing to 71 s.", "PBEsol+U single point, 2 runs (6 atoms, 30 k-points, spin-polarised): 5 to 6 s each on 4 vCPUs (AMD EPYC).", "PBEsol+U search for the lowest filling of the orbitals (6 atoms, 30 k-points, spin-polarised, light settings): 24 s on 4 vCPUs (AMD EPYC).", "r²SCAN+rVV10 single point with independent-particle optics (6 atoms, 384 k-points, 192-point k-mesh for the optics, 80 bands, k·p interpolation between the k-points, spin-polarised): 85 s on 4 vCPUs (AMD EPYC).", "r²SCAN+rVV10 single point with independent-particle optics (6 atoms, 384 k-points, 1 k-point for the optics, 20 empty bands, spin-polarised): 57 s on 4 vCPUs (AMD EPYC).", "Together these used 31 vCPU-minutes."]}}